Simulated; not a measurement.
{"formula": "LaOs4Sb12", "space_group": "Im-3", "property": "sound speeds, the Debye temperature, and rough estimates of the thermal conductivity", "method": {"name": "Christoffel's equation for sound, starting from the crystal as relaxed in revPBE+D3", "program": "dft", "run_in": "revPBE+D3", "by_quantity": ["Debye temperature, longitudinal speed of sound, transverse speed of sound: revPBE+D3, from the elastic constants"], "in_general": "The elastic constants, from strained cells in the ground state's own method, give the speeds and the Debye temperature. Cahill's model gives the conductivity of a glass, and Slack's formula a rough one for the crystal, with no scattering calculated and the anharmonicity guessed from Poisson's ratio. In our test on 51 measured crystals, with r²SCAN's elastic constants, Slack's was typically off by a factor of 2.6, either way. The ground state's own program gives the stresses. Our own scripts fit the elastic constants to them, and apply the published formulas."}, "structure": {"cell": {"a": 9.267}, "sites": [["La", "2a", 0, 0, 0], ["Os", "8c", 0.25, 0.25, 0.25], ["Sb", "24g", 0, 0.1566, 0.3418]], "relaxed_in": "revPBE+D3", "starting_structure": "a calculated one from the Materials Project"}, "values": {"longitudinal_sound_speed_of_a_polycrystal_in_km/s": 4.45, "shear_sound_speed_of_a_polycrystal_in_km/s": 2.44, "Debye_mean_of_the_sound_speeds_in_km/s": 2.7, "highest_sound_speed_in_any_direction_in_km/s": 4.88, "lowest_sound_speed_in_any_direction_in_km/s": 2.13, "acoustic_impedance_of_a_polycrystal_in_MRayl": 43.8, "Debye_temperature_from_the_elastic_constants_in_K": 281, "least_lattice_thermal_conductivity_at_300_K_by_Cahill's_model_in_W/(m_K)": 0.6, "lattice_thermal_conductivity_at_300_K_by_Slack's_formula_in_W/(m_K)": null}, "notes_on_the_results": {"notes": ["Sound, from the elastic constants by the DFT code's revPBE+D3: in a polycrystal 4.45 km/s lengthwise and 2.44 in shear, from a bulk modulus of 117 GPa, a shear modulus of 58.8 GPa and a density of 9.85 g/cm³. Its acoustic impedance is 43.8 MRayl.", "The three waves' speeds in km/s are 4.88, 2.13 and 2.13 along a. Over all directions they range from 2.13 to 4.88.", "Debye temperature: 281 K, from a mean speed of 2.70 km/s, which is over the single crystal's directions and weights the slowest waves most.", "Cahill's model gives 0.60 W/(m K) at 300 K for the conductivity that its lattice would have as a glass, which is roughly the least that it could have.", "In revPBE+D3 it is a metal, whose electrons carry and scatter heat, so Slack's estimate is left out."]}, "run_times": {"this_calculation": ["revPBE+D3 relaxation in a fixed cell for the elastic constants, 2 runs (17 atoms, 9×9×9 k-mesh, 5 steps): 3.6 to 3.7 min each on 16 vCPUs (AMD EPYC)."]}}